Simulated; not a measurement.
{"formula": "Ti5CuSb3", "space_group": "P6_3/mcm", "property": "plasma frequency and Fermi velocity", "method": {"name": "r²SCAN", "program": "The DFT code and BoltzTraP2 26.3.1", "known_error": "In our tests on 28 metals, its plasma frequencies missed the measured ones by 13% in the median and were mostly too high, most of all in the magnets Fe and FeSn, at 1.7 and 2.6 times the measured."}, "notes": ["BoltzTraP2 interpolated the bands from 2448 irreducible k-points. The sums over the Fermi surface are at 300 K, without spin–orbit coupling. The plasma frequency is Drude's, unscreened. All electrons are taken to have one mean free path λ, which isn't calculated. Correlations that make electrons heavier are left out."], "structure": {"cell": {"a": 8.145, "c": 5.476}, "sites": [["Ti", "4d", "1/3", "2/3", 0], ["Ti", "6g", 0.2671, 0, 0.25], ["Cu", "2b", 0, 0, 0], ["Sb", "6g", 0.617, 0, 0.25]], "relaxed_in": "r²SCAN", "starting_structure": "a calculated one from the Materials Project"}, "values": {"plasma_frequency_eV": 2.54, "rms_fermi_velocity_1e5_m_per_s": 2.92, "resistivity_times_mean_free_path_1e-16_ohm_m2": 23.3, "lowest_plasma_frequency_eV": 2.14, "highest_plasma_frequency_eV": 3.19, "resistivity_times_mean_free_path_along_best_axis_1e-16_ohm_m2": 14.7, "resistivity_times_mean_free_path_along_worst_axis_1e-16_ohm_m2": 33.0}, "ground_state": {"method": "r²SCAN", "program": "dft", "energy_above_hull_meV_per_atom": 0, "magnetic_order": "none"}, "notes_on_the_results": {"notes": ["The plasma frequency is 2.14 eV in the ab plane and 3.19 along c, with a root mean square of 2.54.", "The resistivity times λ is 33.0 × 10⁻¹⁶ Ω m² in the ab plane and 14.7 along c, with a harmonic mean of 23.3."]}, "run_times": {"this_property": ["r²SCAN single point with band energies, 13 runs (18 atoms, 175 k-points): from 12 s (bands at 35 k-points) to 83 s (bands at 952 k-points) on 16 vCPUs (AMD EPYC), summing to 9.7 min.", "BoltzTraP2, band interpolation and Boltzmann transport, 6 runs (18 atoms, 10 bands): from 2 s (35 irreducible k-points) to 55 s (2,448 irreducible k-points) on 4 vCPUs (Intel Xeon), summing to 78 s.", "Together these used 2.7 vCPU-hours."]}}